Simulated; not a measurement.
{"formula": "ZnO", "space_group": "P6_3mc", "property": "the electronic and static permittivities, Born charges and optical vibrations at Γ", "method": {"name": "the dielectric response, starting from the crystal as relaxed in PBEsol", "program": "our DFT code", "run_in": "PBEsol", "as_run": ["Our DFT code calculated the response to a field and the vibrations at Γ by perturbation theory in PBEsol, for the relaxed crystal. The k-mesh may be coarse for the vibrations. It wasn't refined further, since a small error in their forces would change the static permittivity by under 4%."], "by_quantity": ["birefringence: PBEsol, of the electrons alone, at long wavelengths; in size", "refractive index: PBEsol, of the electrons alone, at long wavelengths"], "in_general": "Perturbation theory gives the electronic permittivity and, except in most magnets, the Born charges. Where it can't take the ground state's functional, another stands in. Harmonic vibrations give the ions' part. Against measurements, r²SCAN's electronic permittivity was typically 5% off (HSE06's 2%), at worst 31% high or 66% low, and the top frequency 3%. Across 120 crystals, r²SCAN's static permittivity was typically 4% off below 20, and 21% above. Our DFT code gives the electrons' response and force constants. A repeat uses VASP. Our own scripts take slopes where runs give only forces or Berry phases, impose symmetry and sum rules, find the modes, and apply Gonze and Lee's formulas.", "caveats": ["In our tests r²SCAN's ε∞ was 7% above measurement in GaAs, but 29% in Cu₂O, whose band edge has d states."]}, "caution": "Some of these results are doubtful; see the notes after them.", "values": {"electronic_permittivity": 5.32, "static_permittivity": 10.4, "refractive_index": 2.306, "birefringence": 0.009, "lowest_optical_vibration_at_Γ_in_cm⁻¹": 89, "highest_vibration_at_Γ_without_the_longitudinal_shift_in_cm⁻¹": 531, "highest_vibration_at_Γ_with_the_longitudinal_shift_in_cm⁻¹": 537}, "structure": {"cell": {"a": 3.23, "c": 5.213}, "sites": [["Zn", "2b", "1/3", "2/3", 0], ["O", "2b", "1/3", "2/3", 0.379]], "relaxed_in": "PBEsol", "starting_structure": "a measured one from the Crystallography Open Database"}, "notes_on_the_results": {"notes": ["Our DFT code calculated the response to a field and the vibrations at Γ by perturbation theory in PBEsol, for the relaxed crystal. The k-mesh may be coarse for the vibrations. It wasn't refined further, since a small error in their forces would change the static permittivity by under 4%.", "Electronic permittivity ε∞, with the ions held: 5.30 in the plane of a and b and 5.34 along c, with a mean of 5.32. Well below the gap and above the vibrations, the mean gives a refractive index of 2.306, and the birefringence is 0.009, with the higher index for a field along c. In PBEsol, whose gaps are usually too narrow, the least direct gap is only 0.71 eV, so the index and the figures that follow from it may be too large. In our tests r²SCAN's ε∞ was 7% above measurement in GaAs, but 29% in Cu₂O, whose band edge has d states.", "Born charges in e, as means over directions: Zn +2.13, O −2.13. For a shift and a field along c they are +2.17 and −2.17.", "Static permittivity, with the ions free and the cell held: 10.1 in the plane of a and b and 10.9 along c, with a mean of 10.4. Of the 5.04 that the ions add to the mean, 3.18 comes from the vibration at 390 cm⁻¹ (kinetic energy 80% O and 20% Zn) and 1.86 from that at 370 cm⁻¹ (80% O and 20% Zn). The polar vibrations' mean frequency, weighted by what each adds and taken over inverse squares, is 382 cm⁻¹.", "Optical vibrations at Γ, without the longitudinal shift, in cm⁻¹: 89 (×2), 252, 370*, 390* (×2), 421 (×2), 531. Those marked * are infrared-active. The lowest one's kinetic energy is 86% Zn and 14% O, and the highest one's 98% O. With the field that a long polar wave brings, the highest frequency in any direction is 537 cm⁻¹, and that vibration's kinetic energy is 80% O and 20% Zn."], "on_the_method": {"caveats": ["In PBEsol, whose gaps are usually too narrow, the least direct gap is only 0.71 eV, so the index and the figures that follow from it may be too large."]}}, "run_times": {"this_calculation": ["Our DFT code, PBEsol DFPT Γ-point phonons, permittivity and Born charges with their ground state (4 atoms, 1,008 k-points, 3,240-point non-uniform k-mesh for the field's response in a reduced basis): 85 s on 4 vCPUs (Intel Xeon)."]}}